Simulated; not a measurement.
{"formula": "Zr2MnFe3", "space_group": "R-3m", "property": "Bader charges", "method": {"name": "r²SCAN, with Bader's analysis of the density", "program": "our DFT code", "known_error": "In our tests on over 100 crystals, our DFT code's and VASP's mean charges of an element differed by 0.01 e in the median, and by about 0.3 e at most, in perchlorates, where our DFT code's match a calculation with all the electrons."}, "notes": ["A Bader charge is not an oxidation state: in a salt it's usually smaller, and in an alloy it also counts how the atoms share the space.", "Our own script averages the atoms' charges, and gives any maximum of the density on a bond between two like atoms of a non-metal or metalloid to those atoms.", "Electrons between the atoms, as in an electride, count as an atom's unless the density has a maximum there.", "The remaining notes are on the crystal's structure and ground state.", "r²SCAN puts the magnetic metals Cr, Fe and Co too low in energy beside many of their compounds, so one that has been made can seem unstable, most of all where that element is among its competing phases.", "r²SCAN can give a metal moments that are too large, or that the real one lacks, and can choose the wrong order."], "structure": {"cell": {"a": 5.002, "c": 12.563}, "sites": [["Zr", "6c", 0, 0, 0.3756], ["Mn", "3a", 0, 0, 0], ["Fe", "9d", 0.5, 0, 0.5]], "relaxed_in": "r²SCAN", "starting_structure": "a calculated one from the Materials Project"}, "values": {"mean_charges_e": {"Zr": 1.28, "Mn": -0.41, "Fe": -0.72}, "mean_basin_volumes_Å3": {"Zr": 14.8, "Mn": 14.8, "Fe": 15.4}}, "ground_state": {"method": "r²SCAN", "program": "our DFT code", "energy_above_hull_meV_per_atom": 5, "magnetic_order": "ferrimagnetic"}, "run_times": {"this_property": ["Our DFT code, r²SCAN single point with Bader charges (6 atoms, 1,024 k-points, spin-polarised): 55 s on 4 vCPUs (AMD EPYC)."]}}